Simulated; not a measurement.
{"formula": "TaNi5Pt6", "space_group": "Cmmm", "property": "Bader charges", "method": {"name": "r²SCAN, with Bader's analysis of the density", "program": "our DFT code", "known_error": "In our tests on over 100 crystals, our DFT code's and VASP's mean charges of an element differed by 0.01 e in the median, and by about 0.3 e at most, in perchlorates, where our DFT code's match a calculation with all the electrons."}, "notes": ["Sites are numbered by element in the order of the structure's list, and are given only where an element's atoms differ by 0.05 e or more.", "A Bader charge is not an oxidation state: in a salt it's usually smaller, and in an alloy it also counts how the atoms share the space.", "Our own script averages the atoms' charges, and gives any maximum of the density on a bond between two like atoms of a non-metal or metalloid to those atoms.", "Electrons between the atoms, as in an electride, count as an atom's unless the density has a maximum there.", "The values leave out spin–orbit coupling.", "The remaining notes are on the crystal's structure and ground state.", "r²SCAN can give a metal moments that are too large, or that the real one lacks, and can choose the wrong order."], "structure": {"cell": {"a": 3.854, "b": 11.509, "c": 7.358}, "sites": [["Ta", "2a", 0, 0, 0], ["Ni", "2d", 0, 0, 0.5], ["Ni", "4i", 0, 0.3333, 0], ["Ni", "4j", 0, 0.3399, 0.5], ["Pt", "4l", 0, 0.5, 0.2497], ["Pt", "8n", 0, 0.1686, 0.2544]], "relaxed_in": "r²SCAN", "starting_structure": "a calculated one from the Open Quantum Materials Database"}, "values": {"mean_charges_e": {"Ta": 1.8, "Ni": 0.32, "Pt": -0.57}, "charges_of_unlike_sites_e": {"Ni1": 0.39, "Ni2": 0.24, "Ni3": 0.37, "Pt1": -0.63, "Pt2": -0.54}, "mean_basin_volumes_Å3": {"Ta": 11.3, "Ni": 10.3, "Pt": 16.7}}, "ground_state": {"method": "r²SCAN", "program": "our DFT code", "energy_above_hull_meV_per_atom": 6, "magnetic_order": "ferromagnetic"}, "run_times": {"this_property": ["Our DFT code, r²SCAN single point with Bader charges (12 atoms, 600 k-points, spin-polarised): 1.7 min on 16 vCPUs (AMD EPYC)."]}}